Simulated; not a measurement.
{"formula": "ZnGeN2", "space_group": "Pna2_1", "property": "the gap and the moments in a hybrid functional", "method": {"name": "a hybrid functional, starting from the crystal as relaxed in r²SCAN", "program": "dft", "settings": {"hybrid": "r2SCAN0"}, "run_in": "r²SCAN0", "as_run": ["The DFT code calculated the crystal as relaxed in r²SCAN, with no atom moved, in r²SCAN0, which has 25% exact exchange at every range, with the rest of exchange and correlation from r²SCAN."], "in_general": "Bands and any moments are made self-consistent in the hybrid from the ground state's magnetic order, with atoms held and without spin–orbit coupling. The less a crystal screens, the more exact exchange it needs. In our tests against 125 nonmagnetic solids' measured gaps, HSE06 was mostly nearer where PBE0 gave under 5 eV, which averaged 0.5 too wide. PBE0 was nearer above. Beyond 6.5 eV both fell short. The DFT code gives the levels and the moments, and our own scripts find the band edges among them."}, "notes": ["The DFT code calculated the crystal as relaxed in r²SCAN, with no atom moved, in r²SCAN0, which has 25% exact exchange at every range, with the rest of exchange and correlation from r²SCAN."], "values": {"band_gap_by_r²SCAN0_in_eV": 4.23}, "structure": {"cell": {"a": 5.447, "b": 6.425, "c": 5.188}, "sites": [["Zn", "4a", 0.0837, 0.1246, 0], ["Ge", "4a", 0.0767, 0.6254, 0.0008], ["N", "4a", 0.0661, 0.61, 0.3595], ["N", "4a", 0.0979, 0.1403, 0.3929]], "relaxed_in": "r²SCAN", "starting_structure": "a measured one from the Crystallography Open Database"}, "notes_on_the_results": {"notes": ["Band gap (r²SCAN0): 4.23 eV, direct, at Γ. r²SCAN's own gap is 2.30 eV, and direct."]}, "run_times": {"this_calculation": ["r²SCAN0 single point with band energies (16 atoms, 54 k-points, bands at 3 k-points): 25 s on 16 vCPUs (AMD EPYC)."]}}